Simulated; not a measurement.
{"formula": "Hg3PF6", "space_group": "P-31m", "property": "electric field gradients and quadrupole couplings", "method": {"name": "r²SCAN", "program": "dft", "known_error": "These runs use's own PAW data, which differ from the ground state's."}, "notes": ["The gradients are for atoms at rest. Vzz is the tensor's principal value of largest size. A coupling is the size of eQVzz/h, for the isotope's tabulated quadrupole moment Q (Stone, IAEA, INDC(NDS)-0833, 2021). A site's number counts its element's sites in the structure's order.", "Spin–orbit coupling is left out, which can move the gradients at and beside Hg. In our tests it moved some heavy elements' by next to nothing, and Bi's in Bi₂Se₃ by over half."], "caution": "Some of these results are doubtful; see the notes after them.", "structure": {"cell": {"a": 5.101, "c": 7.163}, "sites": [["Hg", "1a", 0, 0, 0], ["Hg", "2c", "1/3", "2/3", 0], ["P", "1b", 0, 0, 0.5], ["F", "6k", 0.2589, 0, 0.3691]], "relaxed_in": "r²SCAN", "starting_structure": "a calculated one, made by putting other elements into a structure from the Materials Project or the Crystallography Open Database and relaxing it with the learned potential PET-OMat"}, "values": {"sites": {"Hg1": {"Vzz_1e21_V_per_m2": 26.4, "asymmetry": 0.0, "Vzz_axis": "along c", "isotope": "201Hg", "quadrupole_coupling_size_MHz": 247, "highest_NQR_line_MHz": 124}, "Hg2": {"Vzz_1e21_V_per_m2": 35.4, "asymmetry": 0.0, "Vzz_axis": "along c", "isotope": "201Hg", "quadrupole_coupling_size_MHz": 331, "highest_NQR_line_MHz": 166}, "P": {"Vzz_1e21_V_per_m2": -0.14, "asymmetry": 0.0}, "F": {"Vzz_1e21_V_per_m2": 19.1, "asymmetry": 0.05}}}, "ground_state": {"method": "r²SCAN", "program": "dft", "energy_above_hull_meV_per_atom": 15, "magnetic_order": "none"}, "notes_on_the_results": {"notes": ["At P and F, a coarser mesh of k-points may change the gradient by up to a quarter, or by 0.04 × 10²¹ V/m² where it is small.", "We haven't compared a gradient at Hg1 and Hg2 with measurement, so the known error doesn't cover it."]}, "run_times": {"this_property": ["r²SCAN single point with electric field gradients (10 atoms, 3,072 k-points): 94 s on 4 vCPUs (Intel Xeon).", "r²SCAN single point with electric field gradients on a coarser k-mesh as a check (10 atoms, 1,296 k-points): 41 s on 4 vCPUs (Intel Xeon).", "Together these used 9.0 vCPU-minutes."]}}